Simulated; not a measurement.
{"formula": "Sr4YTi5O15", "space_group": "C2/m", "property": "electric field gradients and quadrupole couplings", "method": {"name": "r²SCAN+U (U = 1.4 eV on Ti)", "program": "dft", "known_error": "In our tests on 74 crystals, none a known magnet or with a U, 83 quadrupole couplings lay typically 10% from the measured ones, but small ones can be far off, and in four salts with nearly degenerate d orbitals Fe's Mössbauer splittings were mostly 1.6 to 3 times too large."}, "notes": ["The gradients are for atoms at rest. Vzz is the tensor's principal value of largest size. A coupling is the size of eQVzz/h, for the isotope's tabulated quadrupole moment Q (Stone, IAEA, INDC(NDS)-0833, 2021). A site's number counts its element's sites in the structure's order.", "The gradients are those of the magnetic state, whose order, uneven filling of the orbitals or slight distortion can give a site a gradient or an asymmetry that the structure's symmetry forbids. Where it makes a site's atoms differ, the largest is given. An NQR line leaves out the hyperfine field of that order, which would split it.", "The remaining notes are on the crystal's structure and ground state.", "r²SCAN+U can choose the wrong magnetic order, or give one to a crystal that really has none."], "caution": "The crystal's structure or ground state is in some doubt; see the notes after the results.", "values": {"sites": {"Sr1": {"Vzz_1e21_V_per_m2": -1.64, "asymmetry": 0.77, "isotope": "87Sr", "quadrupole_coupling_size_MHz": 12.1, "highest_NQR_line_MHz": 1.91}, "Sr2": {"Vzz_1e21_V_per_m2": 1.32, "asymmetry": 0.09, "isotope": "87Sr", "quadrupole_coupling_size_MHz": 9.76, "highest_NQR_line_MHz": 1.63}, "Y": {"Vzz_1e21_V_per_m2": -2.23, "asymmetry": 0.33}, "Ti1": {"Vzz_1e21_V_per_m2": -1.71, "asymmetry": 0.61, "Vzz_axis": "at 17° to its shortest bond (to O)", "isotope": "49Ti", "quadrupole_coupling_size_MHz": 10.2, "highest_NQR_line_MHz": 2.1}, "Ti2": {"Vzz_1e21_V_per_m2": -0.65, "asymmetry": 0.45, "Vzz_axis": "at 46° to its shortest bond (to O)", "isotope": "49Ti", "quadrupole_coupling_size_MHz": 3.87, "highest_NQR_line_MHz": 0.813}, "Ti3": {"Vzz_1e21_V_per_m2": 1.09, "asymmetry": 0.41, "Vzz_axis": "at 88° to its shortest bond (to O)", "isotope": "49Ti", "quadrupole_coupling_size_MHz": 6.51, "highest_NQR_line_MHz": 1.37}, "O1": {"Vzz_1e21_V_per_m2": -1.99, "asymmetry": 0.37, "isotope": "17O", "quadrupole_coupling_size_MHz": 1.23, "highest_NQR_line_MHz": 0.36}, "O2": {"Vzz_1e21_V_per_m2": 1.12, "asymmetry": 0.32, "isotope": "17O", "quadrupole_coupling_size_MHz": 0.696, "highest_NQR_line_MHz": 0.205}, "O3": {"Vzz_1e21_V_per_m2": -1.14, "asymmetry": 0.44, "isotope": "17O", "quadrupole_coupling_size_MHz": 0.707, "highest_NQR_line_MHz": 0.205}, "O4": {"Vzz_1e21_V_per_m2": 0.84, "asymmetry": 0.07, "isotope": "17O", "quadrupole_coupling_size_MHz": 0.522, "highest_NQR_line_MHz": 0.157}, "O5": {"Vzz_1e21_V_per_m2": -1.45, "asymmetry": 0.02, "isotope": "17O", "quadrupole_coupling_size_MHz": 0.897, "highest_NQR_line_MHz": 0.269}, "O6": {"Vzz_1e21_V_per_m2": -1.51, "asymmetry": 0.05, "isotope": "17O", "quadrupole_coupling_size_MHz": 0.937, "highest_NQR_line_MHz": 0.281}}}, "structure": {"cell": {"a": 16.529, "b": 5.524, "c": 6.758, "beta": 105.64}, "sites": [["Sr", "4i", 0.1986, 0, 0.8002], ["Sr", "4i", 0.3998, 0, 0.6012], ["Y", "2a", 0, 0, 0], ["Ti", "2c", 0, 0, 0.5], ["Ti", "4i", 0.1997, 0, 0.3025], ["Ti", "4i", 0.4006, 0, 0.0978], ["O", "2b", 0, 0.5, 0], ["O", "4f", 0.25, 0.25, 0.5], ["O", "4i", 0.1002, 0, 0.4051], ["O", "4i", 0.2985, 0, 0.1909], ["O", "8j", 0.0467, 0.2447, 0.7093], ["O", "8j", 0.1423, 0.2426, 0.1005]], "relaxed_in": "r²SCAN+U (U = 1.4 eV on Ti)", "starting_structure": "a guess, made by putting other elements into another crystal's structure, and relaxing or resizing it with learned potentials"}, "ground_state": {"method": "r²SCAN+U", "program": "dft", "energy_above_hull_meV_per_atom": 39, "magnetic_order": "ferromagnetic", "kind_of_order_is_decided_in_this_method": false}, "notes_on_the_results": {"notes": ["At Sr1, Sr2, Y, O1, O2, O3, O4, O5 and O6, a coarser mesh of k-points may change the gradient by up to a quarter, or by 0.04 × 10²¹ V/m² where it is small.", "The remaining notes are on the crystal's structure and ground state.", "The magnetic order is undecided, since the lowest states are too close to rank with confidence.", "The electrons with a U may settle in several states, and this is the lowest that a search found in this cell.", "The ground state's Fermi level lies about 0.5 eV above a gap of about 2.5 eV, with 1 electron between them for every 25 atoms. A functional without exact exchange, or a high symmetry, can spread out a carrier that the real crystal traps.", "The crystal comes out as a metal with its U, which suits insulators: a U favours moments, and an order of charges or orbitals that would open a gap can be missed."]}, "run_times": {"this_property": ["r²SCAN+U single point with electric field gradients, 2 runs (25 atoms, spin-polarised): 57 s (200 k-points) and 76 s (384 k-points) on 16 vCPUs (AMD EPYC)."]}}